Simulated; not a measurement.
{"material": "Ni(001) on KBr(001) (rock salt structure)", "family": "metal films on oxides and halides", "design": {"metal": "Ni(001)", "substrate": "KBr(001)"}, "interface": "Ni(001) on KBr(001) (rock salt structure)", "metal_structure": "fcc", "model": "A clean film on a clean face, at 0 K. It is strained to a common cell with at least six of its atoms to a layer, and never to a smaller one or a multiple of that, even where the two lattices match, so it usually meets the face at many different sites. The work of adhesion is the work to part them, or twice the metal's surface energy if that is less. The contact angle follows from it by the Young–Dupré equation.", "method": "r²SCAN+rVV10 with PAW at 450 eV, in the DFT code. The learned potential PET-MAD searched for the face's reconstruction and the film's placing, and DFT relaxed the lowest that it found, with the ceramic's lower half held and the film's outer layers rigid. There is no dipole correction. Each material's crystal and surface energy, and an insulator's band edges, were calculated once beforehand, and aren't among this design's timed runs.", "check_against_measurements": {"summary": "The work of adhesion was compared with published wetting, mostly read at second hand (Harding 1970, Ogino 1973, Li 1992, Gladkikh 2015, and others). Nearly all is of liquid drops, whose works were divided by 0.78, the median ratio of the liquids' measured tensions to the calculated surface energies. On 46 pairs, changes were 0.73 J/m² off, against 0.84 for predicting none, but changes of substrate alone were no better than predicting none, and Fe, Co and Ni on silica came out about 1 J/m² too low. So the least change is supported only for a change of metal. A single contact angle, fitted to all pairs, does better, at 0.60. Pairs that reacted in the laboratory were left out, though some are allowed here, such as Ti on MgO. The angle was not scored, and the height and the barrier are unchecked. Three pairs that were found later, on Y₂O₃ and BaTiO₃, were missed by 0.4 to 0.6 J/m², and leave those figures nearly as they are. Only 16 of the listed crystals were compared, so the rest are unchecked, as are films of Sb, Bi and compounds.", "properties": {"work of adhesion": {"bar": "missed, with an error in a change of 0.73 J/m² where at most 0.45 was allowed, and 73% of signs right where 80% were needed", "least_change_taken_as_resolved": "0.8 J/m²"}}, "failed": {"a work of adhesion's change between two substrates": "an error in a change of 0.68 J/m², against a bar of 0.45 and 0.60 for predicting no change"}}, "warnings": ["The pair was screened for reactions by a potential with no spin, which can miss this metal's."], "work_of_adhesion_J_per_m2": 0.56, "work_to_part_J_per_m2": 0.56, "work_to_part_before_sides_relax_J_per_m2": 0.64, "work_to_part_by_PET_MAD_J_per_m2": 0.29, "given_back_as_sides_relax_J_per_m2": {"film": 0.07, "ceramic": 0.02}, "contact_angle_degrees": 144, "metal_surface_energy_J_per_m2": 2.91, "ceramic_surface_energy_mean_of_both_faces_J_per_m2": 0.19, "first_layer_above_highest_ceramic_atom_angstrom": 2.58, "first_layer_to_nearest_ceramic_atom": {"Ni–Br": {"least_angstrom": 2.58, "mean_angstrom": 3.3, "film_atoms": 18, "film_atoms_near_the_least": 4, "near_means_within_angstrom": 0.35}, "Ni–K": {"least_angstrom": 3.06, "mean_angstrom": 3.45, "film_atoms": 18, "film_atoms_near_the_least": 9, "near_means_within_angstrom": 0.35}}, "in_the_top_angstrom_of_a_cell_of_the_bare_face": "1 Br and 1 K", "area_angstrom2": 106.8, "film_principal_strains": [-0.0061, -0.0061], "angle_as_laid_between_film_shortest_in_plane_bond_and_face_shortest_repeat_degrees": 18.4, "k_mesh": [3, 3, 1], "electron_barrier_with_HSE06_edges_eV": 1.89, "ceramic_HSE06_gap_on_its_mesh_eV": 5.69, "barrier_range_over_the_middle_atoms_eV": 0.36, "barrier_definition": "The bulk's HSE06 conduction edge, lined up on the electrostatic potential at the slab's middle atoms, less the slab's r²SCAN+rVV10 Fermi level. The range is the span of those atoms' line-ups. That span is between single sites of a thin, relaxed slab, and isn't the mean's error. In 173 test designs the innermost atoms alone moved the mean by at most about 0.25 eV.", "bulk_HSE06_and_r2SCAN_edges_seconds_on_16_CPUs": 6, "crystals": ["KBr is indexed in Fm-3m, with a = 6.537 Å, as DFT relaxed it. It started from the Crystallography Open Database's entry 9008650, which PET-MAD relaxed first."], "structure_relaxed_by_PET_MAD": {"cell_angstrom": [[4.622, 9.244, 0.0], [-9.244, 4.622, 0.0], [0.0, 0.0, 25.601]], "elements": ["Br", "Br", "Br", "Br", "Br", "K", "K", "K", "K", "K", "Br", "Br", "Br", "Br", "Br", "K", "K", "K", "K", "K", "Br", "Br", "Br", "Br", "Br", "K", "K", "K", "K", "K", "Ni", "Ni", "Ni", "Ni", "Ni", "Ni", "Ni", "Ni", "Ni", "Ni", "Ni", "Ni", "Ni", "Ni", "Ni", "Ni", "Ni", "Ni", "Ni", "Ni", "Ni", "Ni", "Ni", "Ni", "Ni", "Ni", "Ni", "Ni", "Ni", "Ni", "Ni", "Ni", "Ni", "Ni", "Ni", "Ni", "Ni", "Ni", "Ni", "Ni", "Ni", "Ni", "Ni", "Ni", "Ni", "Ni", "Ni", "Ni", "Ni", "Ni", "Ni", "Ni", "Ni", "Ni", "Ni", "Ni", "Ni", "Ni", "Ni", "Ni", "Ni", "Ni", "Ni", "Ni", "Ni", "Ni", "Ni", "Ni", "Ni", "Ni", "Ni", "Ni"], "positions_angstrom": [[-2.311, 6.929, 5.5], [-2.311, 11.551, 5.5], [-6.933, 6.929, 5.5], [2.312, 6.929, 5.5], [-2.311, 2.307, 5.5], [-4.62, 4.617, 5.517], [-4.62, 9.239, 5.517], [-4.62, 13.861, 5.517], [0.002, 4.617, 5.517], [0.002, 9.239, 5.517], [-4.622, 4.622, 8.8], [-4.622, 9.244, 8.8], [0.0, 0.0, 8.8], [-0.0, 4.622, 8.8], [-0.0, 9.244, 8.8], [-2.311, 6.933, 8.8], [-2.311, 11.555, 8.8], [-6.933, 6.933, 8.8], [2.311, 6.933, 8.8], [-2.311, 2.311, 8.8], [-2.238, 6.898, 12.348], [-2.375, 11.602, 12.32], [-6.866, 6.987, 12.382], [2.271, 6.838, 12.044], [-2.337, 2.22, 12.286], [-4.601, 4.598, 12.084], [-4.585, 9.261, 12.036], [-9.303, 4.578, 12.045], [0.003, 4.544, 12.041], [-0.005, 9.198, 12.046], [-4.568, 16.336, 14.96], [-3.815, 14.035, 15.008], [-7.637, 17.908, 14.966], [-6.889, 15.571, 14.776], [-6.102, 13.25, 14.969], [-5.33, 10.941, 14.94], [-10.737, 19.374, 14.933], [-9.915, 17.1, 14.968], [-9.2, 14.787, 15.006], [-8.412, 12.5, 14.957], [-7.651, 10.187, 14.911], [-2.242, 17.105, 14.794], [-12.251, 16.353, 14.779], [-11.498, 14.021, 14.957], [-10.726, 11.7, 14.79], [-5.325, 18.632, 15.01], [-13.796, 13.267, 15.014], [-8.451, 20.192, 14.937], [-3.766, 17.876, 16.612], [-3.021, 15.576, 16.627], [-6.876, 19.435, 16.627], [-6.108, 17.092, 16.629], [-5.362, 14.804, 16.624], [-4.547, 12.47, 16.619], [-9.975, 20.955, 16.621], [-9.191, 18.653, 16.631], [-8.396, 16.333, 16.629], [-7.639, 14.04, 16.624], [-6.876, 11.708, 16.633], [-6.121, 9.39, 16.611], [-11.5, 17.861, 16.622], [-10.741, 15.569, 16.63], [-9.968, 13.228, 16.619], [-9.197, 10.952, 16.616], [-13.033, 14.819, 16.621], [-12.258, 12.478, 16.627], [-4.566, 16.335, 18.368], [-3.795, 14.024, 18.368], [-7.647, 17.876, 18.368], [-6.877, 15.564, 18.368], [-6.106, 13.254, 18.368], [-5.336, 10.942, 18.368], [-10.728, 19.416, 18.368], [-9.958, 17.105, 18.368], [-9.188, 14.794, 18.368], [-8.417, 12.483, 18.368], [-7.647, 10.172, 18.368], [-2.255, 17.105, 18.368], [-12.269, 16.335, 18.368], [-11.499, 14.024, 18.368], [-10.728, 11.713, 18.368], [-5.336, 18.646, 18.368], [-13.81, 13.254, 18.368], [-8.417, 20.187, 18.368], [-3.795, 17.876, 20.101], [-3.025, 15.565, 20.101], [-6.877, 19.416, 20.101], [-6.106, 17.105, 20.101], [-5.336, 14.794, 20.101], [-4.566, 12.483, 20.101], [-9.958, 20.957, 20.101], [-9.188, 18.646, 20.101], [-8.417, 16.335, 20.101], [-7.647, 14.024, 20.101], [-6.877, 11.713, 20.101], [-6.106, 9.402, 20.101], [-11.499, 17.876, 20.101], [-10.728, 15.565, 20.101], [-9.958, 13.254, 20.101], [-9.188, 10.942, 20.101], [-13.04, 14.794, 20.101], [-12.269, 12.483, 20.101]]}, "structure_relaxed_by_DFT": {"cell_angstrom": [[4.622, 9.244, 0.0], [-9.244, 4.622, 0.0], [0.0, 0.0, 25.601]], "elements": ["Br", "Br", "Br", "Br", "Br", "K", "K", "K", "K", "K", "Br", "Br", "Br", "Br", "Br", "K", "K", "K", "K", "K", "Br", "Br", "Br", "Br", "Br", "K", "K", "K", "K", "K", "Ni", "Ni", "Ni", "Ni", "Ni", "Ni", "Ni", "Ni", "Ni", "Ni", "Ni", "Ni", "Ni", "Ni", "Ni", "Ni", "Ni", "Ni", "Ni", "Ni", "Ni", "Ni", "Ni", "Ni", "Ni", "Ni", "Ni", "Ni", "Ni", "Ni", "Ni", "Ni", "Ni", "Ni", "Ni", "Ni", "Ni", "Ni", "Ni", "Ni", "Ni", "Ni", "Ni", "Ni", "Ni", "Ni", "Ni", "Ni", "Ni", "Ni", "Ni", "Ni", "Ni", "Ni", "Ni", "Ni", "Ni", "Ni", "Ni", "Ni", "Ni", "Ni", "Ni", "Ni", "Ni", "Ni", "Ni", "Ni", "Ni", "Ni", "Ni", "Ni"], "positions_angstrom": [[-2.311, 6.929, 5.5], [-2.311, 11.551, 5.5], [-6.933, 6.929, 5.5], [2.312, 6.929, 5.5], [-2.311, 2.307, 5.5], [-4.62, 4.617, 5.517], [-4.62, 9.239, 5.517], [-4.62, 13.861, 5.517], [0.002, 4.617, 5.517], [0.002, 9.239, 5.517], [-4.622, 4.622, 8.8], [-4.622, 9.244, 8.8], [0.0, 0.0, 8.8], [0.0, 4.622, 8.8], [0.0, 9.244, 8.8], [-2.311, 6.933, 8.8], [-2.311, 11.555, 8.8], [-6.933, 6.933, 8.8], [2.311, 6.933, 8.8], [-2.311, 2.311, 8.8], [-2.277, 6.923, 12.311], [-2.362, 11.58, 12.252], [-6.883, 6.951, 12.337], [2.303, 6.915, 11.919], [-2.303, 2.256, 12.234], [-4.599, 4.596, 12.03], [-4.632, 9.281, 12.012], [-9.286, 4.59, 12.012], [0.038, 4.612, 12.017], [0.013, 9.209, 12.014], [-4.569, 16.334, 14.961], [-3.809, 14.029, 14.998], [-7.641, 17.897, 14.958], [-6.889, 15.544, 14.748], [-6.093, 13.245, 14.96], [-5.343, 10.932, 14.944], [-10.734, 19.38, 14.915], [-9.927, 17.098, 14.957], [-9.198, 14.786, 14.995], [-8.403, 12.502, 14.954], [-7.669, 10.177, 14.941], [-2.242, 17.136, 14.781], [-12.28, 16.352, 14.755], [-11.498, 14.021, 14.958], [-10.689, 11.703, 14.774], [-5.329, 18.63, 15.004], [-13.8, 13.268, 15.005], [-8.442, 20.194, 14.922], [-3.778, 17.869, 16.618], [-3.013, 15.576, 16.614], [-6.876, 19.428, 16.618], [-6.116, 17.089, 16.62], [-5.352, 14.805, 16.618], [-4.545, 12.466, 16.612], [-9.963, 20.956, 16.611], [-9.19, 18.656, 16.619], [-8.404, 16.331, 16.62], [-7.632, 14.044, 16.615], [-6.875, 11.712, 16.632], [-6.121, 9.386, 16.613], [-11.499, 17.868, 16.615], [-10.742, 15.575, 16.618], [-9.967, 13.238, 16.616], [-9.204, 10.957, 16.616], [-13.03, 14.813, 16.617], [-12.255, 12.474, 16.616], [-4.564, 16.336, 18.388], [-3.794, 14.025, 18.388], [-7.646, 17.877, 18.388], [-6.875, 15.566, 18.388], [-6.105, 13.255, 18.388], [-5.335, 10.944, 18.388], [-10.727, 19.418, 18.388], [-9.957, 17.106, 18.388], [-9.186, 14.796, 18.388], [-8.416, 12.484, 18.388], [-7.646, 10.173, 18.388], [-2.253, 17.106, 18.388], [-12.268, 16.336, 18.388], [-11.497, 14.025, 18.388], [-10.727, 11.714, 18.388], [-5.335, 18.647, 18.388], [-13.808, 13.255, 18.388], [-8.416, 20.188, 18.388], [-3.794, 17.877, 20.122], [-3.024, 15.566, 20.122], [-6.875, 19.418, 20.122], [-6.105, 17.107, 20.122], [-5.335, 14.796, 20.122], [-4.564, 12.484, 20.122], [-9.957, 20.958, 20.122], [-9.186, 18.647, 20.122], [-8.416, 16.336, 20.122], [-7.646, 14.025, 20.122], [-6.875, 11.714, 20.122], [-6.105, 9.403, 20.122], [-11.497, 17.877, 20.122], [-10.727, 15.566, 20.122], [-9.957, 13.255, 20.122], [-9.186, 10.944, 20.122], [-13.038, 14.796, 20.122], [-12.268, 12.484, 20.122]]}, "notes_on_the_results": {"warnings": ["The ceramic's top, from which the height is taken, is at its highest Br, and 0.27 Å above the bare face's. Of the atoms in its outer 1 Å, 4 of 5 Br have risen by 0.17 to 0.29 Å and 1 of 5 Br has sunk by 0.14 Å. The rest have kept their heights within 0.1 Å.", "The ceramic itself would cleave for less than the work of adhesion, at 0.37 J/m²."]}, "run_times": ["search of a film's placings with PET-MAD (102 atoms): 48 s on 16 vCPUs (AMD EPYC).", "r²SCAN+rVV10 relaxation of a slab (102 atoms): 224 s on 60 vCPUs (AMD EPYC).", "r²SCAN+rVV10 relaxation of a slab, 4 runs (30 to 72 atoms): 20 to 763 s each on 16 vCPUs (AMD EPYC).", "r²SCAN+rVV10 levels of a slab (102 atoms): 113 s on 60 vCPUs (AMD EPYC)."]}